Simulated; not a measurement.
{"step": "Rh(MeCp)(chd)* + O* → Rh(cyclo[CH2CHCHCHCHCH])(MeCp)* + OH*", "abbreviations": {"MeCp": "methylcyclopentadienyl, C6H7", "chd": "1,3-cyclohexadiene, C6H8"}, "face": "Rh(111)", "about": "Part of a network of reactions for the thermal atomic layer deposition of Rh on itself. The slab was cut from the crystal at rev-vdW-DF2's lattice (a = 3.811 Å), and is 6.6 Å thick, with its lowest 50% of atoms held. In rev-vdW-DF2's tests of this slab with Cl, CO and an adatom, a finer k-mesh than the energies' moved an energy of adsorption by up to 0.01 eV (0.6%), a wider cell (where the site was the same) by 0.04 eV (2.1%), and more held layers by 0.06 eV (3.0%), where the percentages are of those energies' mean size. The clean slab has no moment in rev-vdW-DF2, but r²SCAN+rVV10 has a magnetic state that is 3 meV an atom lower, which isn't used.", "method": "Plane-wave PAW DFT in our DFT code. rev-vdW-DF2 made the structures and vibrations, from starts that learned potentials proposed, and r²SCAN+rVV10, optB88-vdW and RPBE are single points on those structures. optB88-vdW is close kin to rev-vdW-DF2, so their agreement shows little, and RPBE has no dispersion, so it binds large fragments too weakly. A star marks what is adsorbed. Each fragment is alone in its cell on a clean face, where a film that grows is crowded and rough. Energies are electronic, with no zero-point energy unless they say so. The slab is Rh100, with its lowest 50 atoms held, in a cell of 1.57 nm² by 27.5 Å, with a dipole correction. Its k-mesh is 2×2 shifted for structures and 3×3 for energies, which are extrapolated from a Gaussian smearing of 0.2 eV. Each energy had a search for lower electronic states. rev-vdW-DF2's also tested for a magnet, and the other methods have spin only where it found one. Wavenumbers are with the slab held still, so by the reduced mass the stretch of a bond to one of its atoms is too low, by up to about half where that atom is much the lighter. Reactants and products are each at their lowest found, and apart, from runs that aren't among those timed here. For a metal complex that any cycle doses, a whole silane, H2, O2, O3 and N2O, that is only among the forms in which it lands from the gas. Atoms count as bonded within 1.22 times the sum of their covalent radii plus 0.1 Å, and hollows of different stacking aren't told apart.", "search": "The learned potential PET-MAD began 18 scans and 40 guesses with the bonds half made, and refined the lowest, which it also tried at 24 other places. Another learned potential climbed from 32 copies of the lowest tops. DFT tried 3 of the lowest paths, and a lower one may exist. Moves between sites and conformers are taken to be faster than the step. One calculator jumped between all these structures, which is the likely cause of any warning on its trajectory's energy.", "known_errors": ["Against 15 barriers of small molecules on Ru, Rh, Ir and NiAl, derived from measurements (three are those of functionals that match molecular beams, one of them RPBE), the mean absolute error was 0.41 eV (46% of the mean size) in rev-vdW-DF2, 0.50 (55%) in r²SCAN+rVV10, 0.35 (39%) in optB88-vdW and 0.16 (18%) in RPBE. On average rev-vdW-DF2 put the 7 from the gas 0.56 eV (77%) too low, the 5 splittings on the surface 0.29 eV (31%) too low and the 3 recombinations 0.28 eV (22%) too high. In rev-vdW-DF2, 29 differences between them of over 0.2 eV (0.87 on average) were 58% off, and 86% had the right sign. So rev-vdW-DF2 missed our pass mark (0.2 eV and 25%, with differences under 50% off and 85% right in sign). RPBE met it. Trends between faces are barely tested. No measured case had a halogen, a precursor or a large ligand, or was on Mo or a silicide.", "In all 26 whole reactions that were checked against tabulated enthalpies (of metal halides, carbonyls and RuO₄), all four methods put the way from the gaseous precursor to the film too far uphill, by a mean 1.6 to 1.9 eV a molecule (47% to 57% of the mean size). Their spread doesn't show this error, and how it's shared among the steps is unknown.", "A random 162 steps were searched again on PET-MAD alone, about three times as hard and from another seed. In rev-vdW-DF2 its top was over 0.1 eV lower (about 14% of a typical barrier) in 24, and that much higher in 11. Only 10 of the lower ones were converged saddles that lead to the products, and those were at most 0.5 eV lower.", "As a test of the program alone, VASP made r²SCAN+rVV10 single points on the same structures for 1099 steps of smaller fragments without spin. Its barriers differed from our DFT code's by a mean 0.004 eV (0.6% of their mean size), and by at most 0.03."], "outcome": "The top is a saddle that was converged on DFT's forces, with a negative curvature along its mode. DFT relaxations from its two sides gave the structures before and after it. Those could stop at 0.05 eV/Å, so either may be a shelf and no true minimum.", "top_above_the_reactants_eV": {"rev-vdW-DF2": 1.22, "r²SCAN+rVV10": 1.33, "optB88-vdW": 1.18, "RPBE": 1.22, "range": "0.15 eV, 12% of their mean size (0.15 eV without RPBE)"}, "reaction_energy_eV": {"rev-vdW-DF2": -2.09, "r²SCAN+rVV10": -2.4, "optB88-vdW": -1.99, "RPBE": -0.61, "range": "1.79 eV, 101% of their mean size (0.41 eV without RPBE)", "signs": "agree"}, "rates": {"about": "By transition-state theory, at kT/h over the highest in free energy of the top and the two sides, with no tunnelling, diffusion or count of equivalent paths. Where two fragments meet, a constant is per site, and is to be multiplied by both coverages. The adsorbate's atoms vibrate harmonically on a rigid slab, with imaginary modes and those under 50 cm⁻¹ raised to that, which understates the entropy of what is loosely bound.", "°C": [200, 300, 400], "forward": {"rev-vdW-DF2_zero_point_change_to_the_top_eV": -0.13, "rev-vdW-DF2_prefactor_over_the_top_at_300_°C_per_s": "2.6e+12", "log10_rate_constant_per_s": {"rev-vdW-DF2": [0.8, 2.8, 4.3], "r²SCAN+rVV10": [-0.4, 1.9, 3.5], "optB88-vdW": [1.2, 3.2, 4.6], "RPBE": [0.7, 2.8, 4.2], "range": [1.6, 1.3, 1.1], "range_without_RPBE": [1.6, 1.3, 1.1]}}, "backward": {"rev-vdW-DF2_zero_point_change_to_the_top_eV": -0.02, "rev-vdW-DF2_prefactor_over_the_top_at_300_°C_per_s": "1.9e+14", "log10_rate_constant_per_s": {"rev-vdW-DF2": [-20.7, -14.6, -10.3], "r²SCAN+rVV10": [-25.3, -18.3, -13.5], "optB88-vdW": [-19.2, -13.4, -9.2], "RPBE": [-5.1, -1.7, 0.7], "range": [20.2, 16.6, 14.2], "range_without_RPBE": [6.1, 4.9, 4.3]}}}, "in_rev-vdW-DF2": {"apart": {"Rh(MeCp)(chd)*": "C to 1 Rh (×4)", "O*": "O to 3 Rh", "Rh(cyclo[CH2CHCHCHCHCH])(MeCp)*": "Rh to 4 Rh; C to 1 Rh (×8)", "OH*": "O to 3 Rh"}, "along_the_path": {"before": {"eV_against_the_top_on_the_structures_mesh": -0.97, "parting_C21–H22_Å": 1.11, "forming_H22–O29_Å": 3.44, "bonded": "C to 1 Rh; H to 1 Rh; O to 3 Rh"}, "top": {"eV_against_the_top_on_the_structures_mesh": 0.0, "parting_C21–H22_Å": 1.31, "forming_H22–O29_Å": 1.32, "bonded": "C to 1 Rh (×2); O to 3 Rh"}, "after": {"eV_against_the_top_on_the_structures_mesh": -0.88, "parting_C21–H22_Å": 2.81, "forming_H22–O29_Å": 0.97, "bonded": "C to 1 Rh (×2); O to 3 Rh"}}, "at_the_top": {"bonds_to_the_slab_Å": {"C17–Rh(s)": [2.42], "C27–Rh(s)": [2.15], "O29–Rh(s)": [2.07, 2.07, 2.1]}, "own_bonds_Å": {"Rh1–C6": 2.16, "C2–C6": 1.49, "Rh1–C7": 2.2, "C6–C7": 1.45, "Rh1–C9": 2.24, "C7–C9": 1.42, "Rh1–C11": 2.23, "C9–C11": 1.45, "Rh1–C13": 2.24, "C6–C13": 1.44, "C11–C13": 1.42, "Rh1–C15": 2.23, "Rh1–C17": 2.14, "C15–C17": 1.45, "Rh1–C19": 2.09, "C17–C19": 1.44, "Rh1–C21": 2.52, "C19–C21": 1.47, "C21–H22": 1.31, "C21–C24": 1.54, "C15–C27": 1.46, "C24–C27": 1.53}, "bader_charge_e": -0.39, "bader_charges_e": {"Rh1": 0.49, "C2": 0.04, "C6": -0.06, "C7": -0.08, "C9": -0.09, "C11": -0.09, "C13": -0.09, "C15": -0.11, "C17": -0.15, "C19": -0.09, "C21": -0.2, "C24": 0.04, "C27": -0.07, "O29": -0.87}, "work_function_eV": {"clean": 5.42, "with_it": 3.87}, "d_band_centre_of_the_bonded_atoms_when_clean_eV": -1.77, "largest_move_of_a_slab_atom_Å": 0.13, "wavenumbers_cm-1": "1147i 21 28 36 58 68 77 110 135 151 164 214 235 277 288 309 314 318 349 372 384 403 449 492 527 545 564 583 612 616 763 773 783 795 804 821 836 846 871 873 885 891 905 928 951 954 984 1008 1017 1024 1038 1051 1091 1115 1163 1183 1214 1227 1232 1243 1280 1304 1331 1339 1343 1366 1369 1385 1399 1407 1427 1439 1445 2664 2927 2934 2956 2972 2976 2977 2994 3020 3062 3130 3134 3147 3156", "structure_Å": "Rh1 0.00 0.00 4.52; C2 3.23 0.16 4.56; H3 3.27 1.06 3.94; H4 3.33 -0.72 3.90; H5 4.12 0.18 5.22; C6 1.98 0.11 5.37; C7 1.33 -1.09 5.87; H8 1.67 -2.11 5.68; C9 0.20 -0.71 6.63; H10 -0.51 -1.37 7.13; C11 0.14 0.74 6.62; H12 -0.63 1.34 7.10; C13 1.25 1.24 5.90; H14 1.49 2.28 5.72; C15 0.18 0.89 2.48; H16 1.16 1.38 2.35; C17 0.14 -0.56 2.46; H18 1.04 -1.16 2.31; C19 -1.01 -1.14 3.09; H20 -1.09 -2.23 3.18; C21 -2.21 -0.31 3.33; H22 -3.01 -0.90 2.49; H23 -2.77 -0.57 4.25; C24 -2.29 1.16 2.90; H25 -2.55 1.79 3.77; H26 -3.16 1.30 2.21; C27 -1.02 1.71 2.27; H28 -0.85 2.77 2.51; O29 -3.65 -1.31 1.40; Rh(s) 0.36 -0.58 0.05; Rh(s) -0.99 1.78 0.12; Rh(s) -3.66 -2.93 0.07; Rh(s) -5.04 -0.55 0.07; Rh(s) -2.33 -0.58 -0.03"}}, "notes": ["Rh(MeCp)(chd)* is taken as it lands from the gas, with no full bond from its Rh to the slab. A form with one may be much lower, and may be the one in which it lands on another face.", "Whatever has over nine atoms other than H is in a wider cell than the rest. Each energy is taken against its own cell's clean slab."], "doubts": ["Some of these results are doubtful; see the notes after them."], "notes_on_the_results": {"doubts": ["Rh(cyclo[CH2CHCHCHCHCH])(MeCp)* has a ring that lies on the slab, and holds its Rh by only one carbon, so it's well on the way to splitting."]}, "run_times": ["a search for a fragment's poses with the learned potential PET-MAD (128 atoms): 1,132 s on 16 vCPUs (AMD EPYC).", "a search for a step's saddles with the learned potential PET-MAD (129 atoms): 3,118 s on 16 vCPUs (AMD EPYC).", "rev-vdW-DF2 search for a saddle and its ends in our DFT code, with the learned potential PET-MAD choosing the steps, 2 runs (129 atoms): 2,638 to 3,889 s each on 16 vCPUs (Intel Xeon).", "rev-vdW-DF2 relaxation of a slab in our DFT code (100 atoms): 59 s on 16 vCPUs (AMD EPYC).", "rev-vdW-DF2 single point on a slab in our DFT code, with a search for lower electronic states, 3 runs (100 to 129 atoms): 39 to 1,068 s each on 16 vCPUs (AMD EPYC).", "r²SCAN+rVV10 single point on a slab in our DFT code, with a search for lower electronic states, 2 runs (100 to 129 atoms): 298 to 1,467 s each on 16 vCPUs (AMD EPYC, Intel Xeon).", "optB88-vdW single point on a slab in our DFT code, with a search for lower electronic states, 2 runs (100 to 129 atoms): 86 to 177 s each on 16 vCPUs (AMD EPYC).", "RPBE single point on a slab in our DFT code, with a search for lower electronic states, 2 runs (100 to 129 atoms): 68 to 101 s each on 16 vCPUs (AMD EPYC).", "searches for saddles and their ends with a learned potential, and not DFT (129 atoms): 29 s on one shared H100.", "rev-vdW-DF2 force constants of an adsorbate by finite differences in our DFT code, 5 runs (129 atoms): 1,443 to 5,213 s each on 16 vCPUs (AMD EPYC, Intel Xeon)."]}